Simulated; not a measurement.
{"formula": "Nb12AuAl3", "space_group": "Pmmm", "property": "plasma frequency and Fermi velocity", "method": {"name": "r²SCAN", "program": "The DFT code and BoltzTraP2 26.3.1", "known_error": "In our tests on 28 metals, its plasma frequencies missed the measured ones by 13% in the median and were mostly too high, most of all in the magnets Fe and FeSn, at 1.7 and 2.6 times the measured."}, "notes": ["BoltzTraP2 interpolated the bands from 6156 irreducible k-points. The sums over the Fermi surface are at 300 K, without spin–orbit coupling. The plasma frequency is Drude's, unscreened. All electrons are taken to have one mean free path λ, which isn't calculated. Correlations that make electrons heavier are left out."], "values": {"plasma_frequency_eV": 2.91, "rms_fermi_velocity_1e5_m_per_s": 2.0, "resistivity_times_mean_free_path_1e-16_ohm_m2": 13.0, "lowest_plasma_frequency_eV": 2.64, "highest_plasma_frequency_eV": 3.1, "resistivity_times_mean_free_path_along_best_axis_1e-16_ohm_m2": 11.9, "resistivity_times_mean_free_path_along_worst_axis_1e-16_ohm_m2": 15.2}, "structure": {"cell": {"a": 5.183, "b": 5.207, "c": 10.374}, "sites": [["Nb", "2m", 0, 0.251, 0], ["Nb", "2n", 0, 0.2455, 0.5], ["Nb", "2s", 0.5, 0, 0.1224], ["Nb", "2s", 0.5, 0, 0.3713], ["Nb", "4x", 0.2463, 0.5, 0.2514], ["Au", "1f", 0.5, 0.5, 0], ["Al", "1h", 0.5, 0.5, 0.5], ["Al", "2q", 0, 0, 0.2509]], "relaxed_in": "r²SCAN", "starting_structure": "a calculated one from the Alexandria database"}, "ground_state": {"method": "r²SCAN", "program": "dft", "energy_above_hull_meV_per_atom": 23, "magnetic_order": "none"}, "notes_on_the_results": {"notes": ["The plasma frequency is 3.10 eV along a, 2.98 along b and 2.64 along c, with a root mean square of 2.91. On their own k-mesh, these sums have 1.41 states per eV and atom at the Fermi level.", "The resistivity times λ is 11.9 × 10⁻¹⁶ Ω m² along a, 12.4 along b and 15.2 along c, with a harmonic mean of 13.0."]}, "run_times": {"this_property": ["r²SCAN single point with band energies, 18 runs (16 atoms, 180 k-points): from 15 s (bands at 64 k-points) to 55 s (bands at 1,026 k-points) on 16 vCPUs (AMD EPYC), summing to 11 min.", "BoltzTraP2, band interpolation and Boltzmann transport, 5 runs (16 atoms): from 3 s (13 bands, 150 irreducible k-points) to 37 s (13 bands, 2,268 irreducible k-points) on 4 vCPUs, summing to 58 s.", "BoltzTraP2, band interpolation and Boltzmann transport (16 atoms, 13 bands, 6,156 irreducible k-points): 3.8 min on 32 vCPUs (Intel Xeon).", "Together these used 5.0 vCPU-hours."]}}